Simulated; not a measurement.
{"formula": "RbTlHg2Cl6", "space_group": "C2/c", "property": "orbital make-up of the electronic states", "method": {"name": "r²SCAN+rVV10, with Löwdin's projections of the states", "program": "our DFT code", "known_error": "In our tests on 61 crystals, our DFT code and VASP agreed within 0.05 eV on a centre and 1 point on a share nine times in ten, but another choice of orbitals often changes a share by 10 to 60% of itself, and typically moves a centre by 0.1 eV, or by 0.3 for an early metal's d and 0.7 for a metal's p."}, "notes": ["Our DFT code projects the states on free atoms' orbitals, made orthogonal by Löwdin's method, and our own script averages over energy, so counts and shares are approximate.", "A shell's centre is the mean energy of the middle 80% of its filled states, over all its element's atoms, and its marks are the means around their 10% and 90% points. Its count includes its share of the bonds, so a formally empty shell has one too.", "Energies are from the valence-band top, and states are counted down to −17 eV. A shell may have gaps between its marks, so its centre is a mean and needn't be a level. Weight in a distant band can pull a mark far out, and the centre too.", "The shares of the highest filled and the lowest empty state are means over any states that are degenerate with them. Those within 0.3 eV can differ, since a flatter band nearby can outweigh that state.", "These states are calculated without spin–orbit coupling, which would split Hg 5d, Rb 4p and Tl 6p.", "The remaining notes are on the crystal's structure and ground state.", "Without spin–orbit coupling, the gap in r²SCAN+rVV10 of a halide of Tl or Pb is typically about 10% too narrow."], "caution": "Some of these results are doubtful; see the notes after them.", "values": {"filled_shells": {"Rb 4p": {"electrons_per_atom": 6.0, "centre_eV": -9.1, "lower_mark_eV": -9.1, "upper_mark_eV": -9.0}, "Tl 6s": {"electrons_per_atom": 1.9, "centre_eV": -3.16, "lower_mark_eV": -4.9, "upper_mark_eV": -0.2}, "Tl 6p": {"electrons_per_atom": 0.9, "centre_eV": null, "lower_mark_eV": null, "upper_mark_eV": -1.3}, "Hg 5d": {"electrons_per_atom": 9.9, "centre_eV": -5.8, "lower_mark_eV": -6.6, "upper_mark_eV": -4.3}, "Cl 3p": {"electrons_per_atom": 5.6, "centre_eV": -1.92, "lower_mark_eV": -4.3, "upper_mark_eV": -0.8}}, "shares_within_0.3_eV_of_the_valence_band_top_percent": {"Cl 3p": 73, "Tl 6s": 24, "Hg 5d": 2, "the rest": 1}, "shares_within_0.3_eV_of_the_conduction_band_bottom_percent": {"Cl 3p": 31, "Tl 6p": 5, "Hg 5d": 3, "Tl 6s": 1, "the rest": 60}, "shares_of_the_highest_filled_state_percent": {"Cl 3p": 75, "Tl 6s": 23, "Hg 5d": 1, "the rest": 1}, "shares_of_the_lowest_empty_state_percent": {"Cl 3p": 27, "Hg 5d": 3, "Tl 6s": 2, "Tl 6p": 2, "the rest": 65}}, "structure": {"cell": {"a": 14.587, "b": 11.309, "c": 7.3, "beta": 102.74}, "sites": [["Rb", "4e", 0, 0.181, 0.25], ["Tl", "4e", 0, 0.5327, 0.25], ["Hg", "8f", 0.2461, 0.3938, 0.2063], ["Cl", "8f", 0.1189, 0.028, 0.6005], ["Cl", "8f", 0.1305, 0.286, -0.0055], ["Cl", "8f", 0.1561, 0.3843, 0.5241]], "relaxed_in": "r²SCAN+rVV10", "starting_structure": "a calculated one from the Alexandria database"}, "ground_state": {"method": "r²SCAN+rVV10", "program": "our DFT code", "energy_above_hull_meV_per_atom": 57, "magnetic_order": "none"}, "notes_on_the_results": {"notes": ["Part of Tl 6p lies far down, among the s bands, which pull its lower mark down to −14.3 eV, and can pull its centre too, which comes out at −4.87 eV, so neither is given as a value.", "The highest energy at which Rb 4p holds most of the states is −9.00 eV, and the next band begins 2.15 eV above that.", "The rest of the states lies in shells that aren't named, such as most elements' outer s, or in no orbital, as between the atoms. At the conduction-band bottom it is so large that the named shells are a poor description. Most metals' empty p shells aren't projected on, so their neighbours' counts and shares take in part of that weight.", "The remaining notes are on the crystal's structure and ground state.", "The crystal's relaxation moved far from the starting structure."]}, "run_times": {"this_property": ["Our DFT code, r²SCAN+rVV10 single point with density of states (20 atoms, 36 k-points, 392-point k-mesh for the density of states): 95 s on 16 vCPUs (Intel Xeon)."]}}